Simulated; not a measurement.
{"property": "hyperfine couplings of a paramagnetic defect, as ESR and ENDOR would see them", "host": "rock-salt MgO", "formula": "MgO", "defect": "an interstitial O", "symbol": "O_i", "charge": 1, "spin_S": "1/2", "method": "Every coupling is calculated by DFT, and not measured, in the plane-wave PAW program VASP 6.6.1 (a patched build), with the tensors as in Szász, Hornos, Marsman and Gali (Phys. Rev. B 88, 075202). Each is under its method's name: the screened hybrid HSE06; DD-PBE0, an unscreened hybrid with a share of 1/ε∞ = 0.333 of exact exchange (with ε∞ from r²SCAN in our DFT code); the meta-GGA r²SCAN; or the GGA PBEsol. With less exact exchange a trapped carrier tends to spread further. The cell has 160 sites, on r²SCAN's lattice from our DFT code, with the Γ point alone, a cutoff of 405 eV and the PAW files Mg_pv and O. The starting structure and the spin came from an earlier search over sites, shapes and spins, in r²SCAN and HSE06 in our DFT code. HSE06 relaxed it at that spin, aiming at forces under 0.05 eV/Å. Each method was then made self-consistent at that one structure and spin, from HSE06's orbitals. The contact term includes VASP's perturbative term for the core's polarisation at O, which VASP finds with a GGA's potential in every method. It leaves out the frozen core's polarisation at Mg. The calculation is scalar-relativistic, with no spin–orbit coupling, and so has no g shift and no orbital term. It has no vibrations either. Nuclear spins, moments and abundances are from EasySpin's table, after Stone (IAEA INDC(NDS)-0658 and 0650).", "lab_check": "For nuclei other than transition-metal guests' own, the method passed its check against 73 measured couplings of 45 centres: HSE06's median error in a coupling's size was 7%, with 65 within 30%. DD-PBE0's was 7%, r²SCAN's 10% and PBEsol's 19%. HSE06's median error in 16 measured quadrupole couplings' sizes was 8%, and 58 of 71 centres had the point group of their source's model. Signs weren't checked, and many of the measured values were read from abstracts or from others' tables. Another 8 measured centres have no finished calculation.", "known_error": "In tests in HSE06 on a few centres, the largest coupling of the atom with the most spin changed by up to 7% in a cell twice as large (5 centres, in SiC, AlN, Si₃N₄ and HfO₂), by up to 3% with a higher cutoff and finer grids (9 centres), and by under 1% when relaxed further (10). In the first two of those tests, weaker couplings changed by up to 11% and 6%. All of those were at the Γ point. For five more centres in smaller cells of InGaZnO₄, In₂O₃ and ZnO, three of them at a mean-value point, the higher cutoff and finer grids changed none by over 4%. In narrower gaps the spin reaches further, and the errors are larger: for Se⁺ in Si, in PBEsol, 512 sites on a mesh changed the nearest Si's coupling by about 20%, and a weaker one by over a factor of two. Each PAW file was tested on a few small radicals or free ions, against all-electron X2C in PySCF in the same functional, with the coupling's operator by our own code. Each isotope below has VASP's error in a for the worst test with s-like spin, and for the worst with pure p or d spin, whose a comes from polarisation alone, where there was such a test. Those errors are percentages of the all-electron HSE06 value, and a positive one lies on the side away from zero. With p or d spin, much of r²SCAN's and PBEsol's difference from HSE06 in a is this error in the core's treatment, so b and the atoms' spins compare the functionals more fairly. The field gradients weren't tested in that way. Quadrupole couplings of B, Zn, Ga, Ge and In may be somewhat off. Searching 47 defects again, with three times the random moves, found a state that was over 0.1 eV lower at 5 of their 154 stable charges (3%), all in oxides.", "definitions": "Couplings are for H = S·A·I, with the state's whole spin S, and include the sign of the isotope's magnetic moment. The isotropic part a is the contact term. The axial part b is half of the dipolar principal value of largest size, so an axial tensor has a + 2b along its axis and a − b across it. At g = 2, 28.0 MHz splits a line by 1 mT. Vzz is the electric field gradient's principal value of largest size, and η is |Vxx − Vyy|/|Vzz|. In the methods other than HSE06, b and Vzz are from the principal values whose axes lie nearest to HSE06's. An atom's spin is the net spin, in electrons, of all the space that is nearer to it than to any other atom, so a vacancy's is shared among its neighbours. The parts by angular momentum are those within its PAW sphere, which misses much of a diffuse orbital and can take in some of a neighbour's. Places are in Å from the defect's middle. They and the axes are in the Cartesian frame of the primitive cell below. A small v is a vacancy.", "structure_in_HSE06": {"in_words": "One O lies 0.66 Å from a 6-fold site of O, with 1 O at 1.32 Å and 3 Mg at 1.95 to 2.12 Å. Of the host's other atoms, these have drawn apart: Mg–O from 2.10 to 2.80 Å and Mg–O from 2.10 to 2.80 Å.", "atoms_as_element_x_y_z_spin": ["O -0.44 0.44 0.23 0.38", "O 0.44 -0.44 -0.23 0.38", "Mg -2.32 -0.01 0.01 0.00", "Mg 0.02 2.32 0.01 0.00", "Mg -0.02 0.01 2.27 0.00", "O -2.15 2.15 0.01 0.04", "Mg 0.02 -0.01 -2.27 0.00", "O 0.00 2.13 2.13 0.03", "O -2.13 0.00 2.13 0.03", "Mg 2.32 0.01 -0.01 0.00", "Mg -0.02 -2.32 -0.01 0.00", "O -2.08 0.00 -2.08 0.00", "O 0.01 2.08 -2.08 0.00"]}, "spin_on_all_atoms_by_element": {"HSE06": {"Mg": -0.01, "O": 1.01}, "DD-PBE0": {"Mg": -0.01, "O": 1.01}, "r²SCAN": {"Mg": 0.0, "O": 1.0}, "PBEsol": {"Mg": 0.01, "O": 0.99}}, "isotopes": {"¹⁷O": {"I": "5/2", "γ/2π_MHz/T": -5.774, "Q_barn": -0.0256, "natural_abundance_percent": 0.038, "tests_on_radicals": {"with s-like spin": {"all_electron_a_in_HSE06_MHz": -275, "VASP's_error_percent": {"HSE06": 3, "r²SCAN": 15, "PBEsol": 6}}, "with pure p spin": {"all_electron_a_in_HSE06_MHz": -58.8, "VASP's_error_percent": {"HSE06": 5, "r²SCAN": 69, "PBEsol": 19}}, "VASP's_error_in_b_in_HSE06_percent": 2}}, "²⁵Mg": {"I": "5/2", "γ/2π_MHz/T": -2.608, "Q_barn": 0.199, "natural_abundance_percent": 10.0, "tests_on_radicals": {"with s-like spin": {"all_electron_a_in_HSE06_MHz": -177, "VASP's_error_percent": {"HSE06": 0, "r²SCAN": -6, "PBEsol": 0}}, "VASP's_error_in_b_in_HSE06_percent": 1}}}, "about_the_shells": "No symmetry was imposed on the runs. The approximate point group has those of the crystal's operations that keep the nearby atoms within 0.07 Å (0.2 Å in a flexible network, if its bonds match), and the main spins and their couplings within 15%, in HSE06 or on a mesh if one was run. Spins and tensors are averaged over it, since the supercell and its k-point often have less symmetry than the defect. Where they split like nuclei by more than that, the group found is too low. A shell is the nuclei of one element that lie about as far from the defect's middle and whose principal values match within about 5% of the largest, by symmetry or by chance. Its values are their mean, and its place, neighbours and axis are those of one of them. Only the defect's own atoms, those with the most spin and the most strongly coupled are given, and none that lies nearly as close to the defect's image in the next cell. The values are for one frozen structure, whose spin can be gathered on fewer atoms than ESR finds. A real centre that hops or tunnels between like distortions shows their average, and one on another of the host's sites may differ.", "approximate_point_group": "C2h", "shells": [{"nucleus": "¹⁷O", "count": 2, "role": "the defect's own and the one with the most spin in HSE06", "place_Å": "-0.44 0.44 0.23", "neighbours": "1 O at 1.32 Å and 3 Mg at 1.95 to 2.12 Å", "spin_on_each_atom": {"HSE06": 0.377, "DD-PBE0": 0.403, "r²SCAN": 0.322, "PBEsol": 0.294}, "spin_in_its_sphere_in_HSE06": {"s": 0.006, "p": 0.328}, "isotropic_a_MHz": {"HSE06": -30.2, "DD-PBE0": -37.5, "r²SCAN": -41.9, "PBEsol": -11.3}, "core's_part_of_a_in_HSE06_MHz": 57.5, "axial_b_MHz": {"HSE06": -70.7, "DD-PBE0": -75.9, "r²SCAN": -60.5, "PBEsol": -53.4}, "principal_values_in_HSE06_MHz": [-172, 41.2, 39.8], "axis_of_b_in_HSE06": "0.24 -0.24 0.94", "quadrupole_coupling_eQVzz/h_MHz": {"HSE06": 14.6, "DD-PBE0": 15.1, "r²SCAN": 13.7, "PBEsol": 12.8}, "η_in_HSE06": 0.99}, {"nucleus": "¹⁷O", "count": 2, "place_Å": "-2.15 2.15 0.01", "from_the_nearest_atom_with_the_most_spin_Å": 2.43, "neighbours": "6 Mg at 2.09 to 2.17 Å", "spin_on_each_atom": {"HSE06": 0.041, "DD-PBE0": 0.033, "r²SCAN": 0.057, "PBEsol": 0.061}, "spin_in_its_sphere_in_HSE06": {"s": 0.001, "p": 0.036}, "isotropic_a_MHz": {"HSE06": -6.53, "DD-PBE0": -6.52, "r²SCAN": -9.34, "PBEsol": -5.41}, "core's_part_of_a_in_HSE06_MHz": 5.82, "axial_b_MHz": {"HSE06": -7.21, "DD-PBE0": -5.97, "r²SCAN": -9.47, "PBEsol": -9.69}, "principal_values_in_HSE06_MHz": [-20.9, 0.73, 0.62], "axis_of_b_in_HSE06": "0.70 -0.70 -0.11", "quadrupole_coupling_eQVzz/h_MHz": {"HSE06": -0.46, "DD-PBE0": -0.54, "r²SCAN": -0.33, "PBEsol": -0.27}, "η_in_HSE06": 0.62}, {"nucleus": "¹⁷O", "count": 4, "place_Å": "-2.13 0.00 2.13", "from_the_nearest_atom_with_the_most_spin_Å": 2.58, "neighbours": "6 Mg at 2.10 to 2.13 Å", "spin_on_each_atom": {"HSE06": 0.034, "DD-PBE0": 0.028, "r²SCAN": 0.044, "PBEsol": 0.048}, "spin_in_its_sphere_in_HSE06": {"s": 0.001, "p": 0.03}, "isotropic_a_MHz": {"HSE06": -4.99, "DD-PBE0": -5.22, "r²SCAN": -6.94, "PBEsol": -3.59}, "core's_part_of_a_in_HSE06_MHz": 4.81, "axial_b_MHz": {"HSE06": -5.94, "DD-PBE0": -5.12, "r²SCAN": -7.44, "PBEsol": -7.59}, "principal_values_in_HSE06_MHz": [-16.9, 0.97, 0.93], "axis_of_b_in_HSE06": "0.73 0.11 -0.67", "quadrupole_coupling_eQVzz/h_MHz": {"HSE06": -0.44, "DD-PBE0": -0.49, "r²SCAN": -0.36, "PBEsol": -0.31}, "η_in_HSE06": 0.2}, {"nucleus": "²⁵Mg", "count": 2, "place_Å": "-0.02 0.01 2.27", "from_the_nearest_atom_with_the_most_spin_Å": 2.12, "neighbours": "6 O at 1.97 to 2.12 Å", "spin_on_each_atom": {"HSE06": 0.001, "DD-PBE0": 0.001, "r²SCAN": 0.002, "PBEsol": 0.003}, "spin_in_its_sphere_in_HSE06": {"s": -0.001, "d": 0.001}, "isotropic_a_MHz": {"HSE06": 1.23, "DD-PBE0": 1.23, "r²SCAN": 0.73, "PBEsol": 0.15}, "axial_b_MHz": {"HSE06": -0.48, "DD-PBE0": -0.5, "r²SCAN": -0.42, "PBEsol": -0.41}, "principal_values_in_HSE06_MHz": [1.72, 1.69, 0.27], "axis_of_b_in_HSE06": "-0.01 0.01 1.00", "quadrupole_coupling_eQVzz/h_MHz": {"HSE06": 2.59, "DD-PBE0": 2.77, "r²SCAN": 2.19, "PBEsol": 2.1}, "η_in_HSE06": 0.37}, {"nucleus": "²⁵Mg", "count": 4, "place_Å": "-2.32 -0.01 0.01", "from_the_nearest_atom_with_the_most_spin_Å": 1.95, "neighbours": "6 O at 1.94 to 2.17 Å", "spin_on_each_atom": {"HSE06": -0.002, "DD-PBE0": -0.002, "r²SCAN": -0.002, "PBEsol": -0.001}, "spin_in_its_sphere_in_HSE06": {"s": -0.001, "p": -0.001}, "isotropic_a_MHz": {"HSE06": 1.34, "DD-PBE0": 1.33, "r²SCAN": 1.29, "PBEsol": 1.05}, "axial_b_MHz": {"HSE06": -0.28, "DD-PBE0": -0.3, "r²SCAN": -0.23, "PBEsol": -0.22}, "principal_values_in_HSE06_MHz": [1.65, 1.59, 0.77], "axis_of_b_in_HSE06": "0.99 0.10 0.07", "quadrupole_coupling_eQVzz/h_MHz": {"HSE06": -8.04, "DD-PBE0": -7.63, "r²SCAN": -9.14, "PBEsol": -8.72}, "η_in_HSE06": 0.14}], "agreement_between_methods": {"about": "Each is against HSE06. The overlap is 1 − Σ|s − s′|/Σ(|s| + |s′|) over all atoms, and is 1 where their spins are the same. The counts and the mean are over the shells above that have a principal value of 5 MHz or more in HSE06, and the mean is of the changes' sizes, in the principal value whose axis lies nearest to that of HSE06's largest.", "DD-PBE0": {"overlap_of_the_atoms'_spins": 0.95, "shells_with_the_same_sign_of_a": "3 of 3", "same_strongest_shell": true, "mean_change_in_the_largest_principal_value_percent": 10}, "r²SCAN": {"overlap_of_the_atoms'_spins": 0.89, "shells_with_the_same_sign_of_a": "3 of 3", "same_strongest_shell": true, "mean_change_in_the_largest_principal_value_percent": 23}, "PBEsol": {"overlap_of_the_atoms'_spins": 0.84, "shells_with_the_same_sign_of_a": "3 of 3", "same_strongest_shell": true, "mean_change_in_the_largest_principal_value_percent": 20}}, "host_crystal": {"space_group": "Fm-3m", "primitive_cell_Å": ["2.1019 -2.1019 0.0000", "-2.1019 0.0000 -2.1019", "2.1019 2.1019 0.0000"], "supercell_matrix": [[1, 4, 5], [-1, -2, 3], [3, -2, -1]], "nearest_image_Å": 12.6}, "run_times": ["a rough start in PBEsol or PBEsol+U, an HSE06 relaxation, and the couplings in HSE06 and then in the three other methods, in VASP (161 atoms): 7,062 s on 16 vCPUs (AMD EPYC)."]}